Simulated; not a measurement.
{"formula": "Ca3TeS2", "space_group": "P-3m1", "property": "band gap under pressure", "method": {"name": "r²SCAN+rVV10, from cells of slightly less and more volume with the shape and atoms relaxed, at 0 K", "program": "dft", "known_error": "In our tests of r²SCAN on nine mostly stiff crystals without moments, the gap's dE/d ln V was on average 1.0 eV from the measured one and its dE/dP 7 meV per GPa, though a soft crystal's error per GPa can be many times that."}, "notes": ["The slopes leave out spin–orbit coupling, which can change them.", "The remaining notes are on the crystal's structure and ground state.", "The gap in r²SCAN+rVV10 is typically 20 to 30% too narrow, by our tests.", "With spin–orbit coupling a gap in r²SCAN+rVV10 is usually too narrow, so it needn't be nearer the real one than the gap without."], "structure": {"cell": {"a": 4.16, "c": 10.266}, "sites": [["Ca", "1a", 0, 0, 0], ["Ca", "2d", "1/3", "2/3", 0.3102], ["Te", "1b", 0, 0, 0.5], ["S", "2d", "1/3", "2/3", 0.8445]], "relaxed_in": "r²SCAN+rVV10", "starting_structure": "a calculated one from the Open Quantum Materials Database"}, "values": {"gap_slope_with_pressure_meV_per_GPa": -60.0, "gap_slope_with_log_volume_eV": 3.27, "least_direct_gap_slope_with_log_volume_eV": 2.06, "hydrostatic_bulk_modulus_GPa": 54.4}, "ground_state": {"method": "r²SCAN+rVV10", "program": "dft", "energy_above_hull_meV_per_atom": 46, "band_gap_eV": 1.54, "band_gap_with_spin_orbit_eV": 1.3, "magnetic_order": "none"}, "notes_on_the_results": {"notes": ["With 2% less and more volume (steps of 0.02 in ln V), and the shape and atoms relaxed, the pressure changes by +1.13 and −1.04 GPa, which is a bulk modulus of 54.4 GPa. Each 1% of volume changes a by 0.34% and c by 0.33%.", "The r²SCAN+rVV10 gap changes by −67 meV when squeezed and by +64 meV when stretched, so dE/d ln V is 3.27 eV and dE/dP is −60.0 meV per GPa.", "The least direct gap changes by −42 meV when squeezed and by +40 meV when stretched, so its dE/d ln V is 2.06 eV and its dE/dP is −37.8 meV per GPa."]}, "run_times": {"this_property": ["r²SCAN+rVV10 relaxation in a fixed cell, 4 runs (6 atoms, 243 k-points): from 3 s (1 step) to 7 s (3 steps) on 16 vCPUs (AMD EPYC), summing to 21 s.", "r²SCAN+rVV10 relaxation in a fixed cell (6 atoms, 243 k-points, 1 step): 9 s on 4 vCPUs (AMD EPYC).", "r²SCAN+rVV10 single point with band energies, 3 runs (6 atoms, 72 k-points, bands at 34 k-points): 8 s each on 4 vCPUs (AMD EPYC), summing to 24 s.", "Together these used 7.8 vCPU-minutes."]}}